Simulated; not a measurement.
{"formula": "Pb3SnTe4", "space_group": "P4/mmm", "property": "relaxed structure and formation energy", "method": {"name": "r²SCAN+rVV10", "program": "dft", "known_error": "On compounds with a large volume per atom in our tests, it missed measured formation enthalpies by 0.06 eV per atom and volumes by 1.7% on average. Its competing phases and elements may have used one too. Put on one zero, their energies agreed within 0.13 meV per atom in nine of ten, but about one magnetic run in fifty ended in another state."}, "notes": ["A learned potential took the relaxation's first steps, and DFT finished it. No distortion of lower symmetry was looked for, except any that an order of spins or orbitals brings, so the crystal may be unstable against one.", "The hull is built from a list of measured and predicted phases of these elements, in the same method. Most of those were relaxed by a learned potential and then loosely by DFT, which in a few left the potential's cell as it was.", "Without spin–orbit coupling, which lowers free atoms of Tl, Pb, Bi and Po, the cohesive energy is too high.", "A label such as Pb1 counts that element's sites, in the structure's order.", "The formation energy is relative to fcc Pb, grey Sn and trigonal Te.", "Our list of phases has no other structure of this formula, so none was compared.", "The relaxed crystal is itself among the listed phases, one from the Materials Project.", "Without spin–orbit coupling, the gap in r²SCAN+rVV10 of a compound of Pb, Bi or Po can be far wider than the real one, as it is in PbTe and Bi₂Te₃.", "With spin–orbit coupling a gap in r²SCAN+rVV10 is usually too narrow, so it needn't be nearer the real one than the gap without."], "caution": "Some of these results are doubtful; see the notes after them.", "values": {"formation_energy_eV_per_atom": -0.433, "energy_above_hull_meV_per_atom": 5, "cohesive_energy_eV_per_atom": 3.28, "band_gap_eV": 0.51, "gap_is_direct": true, "least_direct_gap_eV": 0.51, "density_g_per_cm3": 7.73, "volume_Å3_per_atom": 33.59, "magnetic_order": "none", "formation_energy_with_spin_orbit_eV_per_atom": -0.368, "band_gap_with_spin_orbit_eV": 0.0, "states_at_fermi_level_with_spin_orbit_per_eV_per_atom": null, "dimensions_of_bonding": 3, "is_polar": false, "nearest_neighbours_Å": {"Sn–Te": 3.18, "Pb–Te": 3.22}, "neighbours": {"Pb1": "6 Te (4 at 3.23 and 2 at 3.27 Å) [PbTe₆ octahedron]", "Pb2": "6 Te (1 at 3.22, 4 at 3.23 and 1 at 3.24 Å) [PbTe₆ octahedron]", "Sn": "6 Te (2 at 3.18 and 4 at 3.23 Å) [SnTe₆ octahedron]", "Te1": "6 Pb (4 at 3.23 and 2 at 3.24 Å)", "Te2": "2 Pb at 3.22 Å and 4 Sn at 3.23 Å", "Te3": "1 Sn at 3.18 Å and 5 Pb (4 at 3.23 and 1 at 3.27 Å)"}, "lowest_mixture_of_other_formulas": [{"formula": "PbTe", "space_group": "Fm-3m", "share_of_atoms": 0.75, "formation_energy_eV_per_atom": -0.489, "structure_is_from": "the Materials Project"}, {"formula": "SnTe", "space_group": "Fm-3m", "share_of_atoms": 0.25, "formation_energy_eV_per_atom": -0.283, "structure_is_from": "the Materials Project"}], "energy_above_that_mixture_meV_per_atom": 5}, "structure": {"cell": {"a": 4.563, "c": 12.904}, "sites": [["Pb", "1a", 0, 0, 0], ["Pb", "2h", 0.5, 0.5, 0.2508], ["Sn", "1b", 0, 0, 0.5], ["Te", "1c", 0.5, 0.5, 0], ["Te", "1d", 0.5, 0.5, 0.5], ["Te", "2g", 0, 0, 0.2534]], "relaxed_in": "r²SCAN+rVV10", "before_relaxation": {"source": "a calculated one from the Materials Project", "space_group": "P4/mmm", "cell": {"a": 4.592, "c": 13.013}, "sites": [["Pb", "1a", 0, 0, 0], ["Pb", "2h", 0.5, 0.5, 0.2504], ["Sn", "1b", 0, 0, 0.5], ["Te", "1c", 0.5, 0.5, 0], ["Te", "1d", 0.5, 0.5, 0.5], ["Te", "2g", 0, 0, 0.2529]]}}, "notes_on_the_results": {"notes": ["The values with spin–orbit coupling rest on a further run, with no atom moved. All the others leave it out. In our tests on four compounds of Pb, formation energies lay 0.12 eV per atom below measured enthalpies on average without the coupling, and 0.03 below with it. Its states at the Fermi level have no value with spin–orbit coupling, since the mesh of k-points doesn't resolve so few.", "With a gap as narrow as this crystal's, r²SCAN+rVV10 can put the wrong valley lowest, as it does in Ge.", "Through its 6 Te, Pb1 shares edges with 12 Pb, and corners with 4 Pb (Pb–Te–Pb 180°) and 2 Sn. Through its 6 Te, Pb2 shares edges with 8 Pb and 4 Sn, and corners with 6 Pb (Pb–Te–Pb 179 to 180°). Through its 6 Te, Sn shares edges with 8 Pb and 4 Sn, and corners with 2 Pb and 4 Sn (Sn–Te–Sn 180°).", "No moments survive from a start with parallel spins.", "The band gap is direct, at X.", "With spin–orbit coupling it has no gap, as the valence and conduction bands touch."]}, "run_times": {"relaxation_and_ground_state": ["r²SCAN+rVV10 single point, 3 runs (8 atoms): from 4 s (50 k-points) to 10 s (128 k-points) on 4 vCPUs (AMD EPYC), summing to 20 s.", "r²SCAN+rVV10 relaxation (8 atoms, 100 k-points, 5 steps): 20 s on 4 vCPUs (AMD EPYC).", "r²SCAN+rVV10 single point with band energies (8 atoms, 100 k-points, bands at 69 k-points): 9 s on 16 vCPUs (AMD EPYC).", "r²SCAN+rVV10 single point with band energies (8 atoms, 100 k-points, bands at 4 k-points): 5 s on 4 vCPUs (AMD EPYC).", "r²SCAN+rVV10+SOC single point with band energies, 2 runs (8 atoms, 50 k-points): 8 s (bands at 10 k-points) and 50 s (with a search for the band edges over many further k-points) on 16 vCPUs.", "r²SCAN+rVV10+SOC single point with density of states (8 atoms, 147 k-points, 1,176-point k-mesh for the density of states): 1.8 min on 16 vCPUs (AMD EPYC).", "Together these used 49 vCPU-minutes."]}}